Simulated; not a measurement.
{"formula": "Ca6Bi3As", "space_group": "P2_1/c", "property": "band gap under pressure", "method": {"name": "r²SCAN+rVV10, from cells of slightly less and more volume with the shape and atoms relaxed, at 0 K", "program": "dft", "known_error": "In our tests of r²SCAN on nine mostly stiff crystals without moments, the gap's dE/d ln V was on average 1.0 eV from the measured one and its dE/dP 7 meV per GPa, though a soft crystal's error per GPa can be many times that."}, "notes": ["The remaining notes are on the crystal's structure and ground state.", "The ground state's two gaps alone don't show whether spin–orbit coupling has inverted the bands.", "Without spin–orbit coupling, the gap in r²SCAN+rVV10 of a compound of Pb, Bi or Po can be far wider than the real one, as it is in PbTe and Bi₂Te₃.", "With spin–orbit coupling a gap in r²SCAN+rVV10 is usually too narrow, unless the bands are inverted, so it needn't be nearer the real one than the gap without."], "caution": "Some of these results are doubtful; see the notes after them.", "structure": {"cell": {"a": 7.702, "b": 8.219, "c": 13.266, "beta": 124.88}, "sites": [["Ca", "4e", 0.1333, 0.1802, 0.4385], ["Ca", "4e", 0.2488, 0.7022, 0.4267], ["Ca", "4e", 0.4003, 0.07, 0.2593], ["Bi", "2a", 0, 0, 0], ["Bi", "4e", 0.2228, 0.0755, 0.7468], ["As", "2d", 0.5, 0, 0.5]], "relaxed_in": "r²SCAN+rVV10", "starting_structure": "a calculated one from the Alexandria database"}, "values": {"gap_slope_with_pressure_meV_per_GPa": 42.0, "gap_slope_with_log_volume_eV": -1.37, "least_direct_gap_slope_with_log_volume_eV": -1.37, "hydrostatic_bulk_modulus_GPa": 32.6}, "ground_state": {"method": "r²SCAN+rVV10", "program": "dft", "energy_above_hull_meV_per_atom": 63, "band_gap_eV": 0.98, "band_gap_with_spin_orbit_eV": 0.72, "magnetic_order": "none"}, "notes_on_the_results": {"notes": ["With 2% less and more volume (steps of 0.02 in ln V), and the shape and atoms relaxed, the pressure changes by +0.68 and −0.63 GPa, which is a bulk modulus of 32.6 GPa. Each 1% of volume changes a by 0.33%, b by 0.16% and c by 0.44%, and the angles too.", "The r²SCAN+rVV10 gap changes by +26 meV when squeezed and by −29 meV when stretched, so dE/d ln V is −1.37 eV and dE/dP is 42.0 meV per GPa.", "The gap stays direct, so the least direct gap has nearly the same slope.", "Spin–orbit coupling may invert the bands, and these values, which leave it out, could then be far off."]}, "run_times": {"this_property": ["r²SCAN+rVV10 relaxation in a fixed cell, 7 runs (20 atoms, 60 k-points): from 24 s (1 step) to 80 s (4 steps) on 16 vCPUs (Intel Xeon), summing to 6.1 min.", "r²SCAN+rVV10 single point with band energies, 3 runs (20 atoms, bands at 47 k-points): from 35 s (18 k-points) to 40 s (36 k-points) on 16 vCPUs (Intel Xeon), summing to 1.9 min.", "Together these used 2.1 vCPU-hours."]}}